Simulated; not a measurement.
{"formula": "Si", "space_group": "Fd-3m", "property": "the optical frequencies, with the atoms that move in each", "method": {"name": "lattice dynamics at Γ, starting from the crystal as relaxed in vdW-DF3-opt2", "program": "VASP 6.6.1", "run_in": "vdW-DF3-opt2", "as_run": ["VASP calculated the vibrations at Γ from displacements in vdW-DF3-opt2, for the relaxed crystal."], "in_general": "The harmonic frequencies at the zone centre of the primitive cell are calculated in the ground state's own method and magnetic order, for a metal or an insulator. They leave out the longitudinal shift, anharmonicity and the rest of the zone, so they can't show that a crystal is stable. Against 15 or more crystals' measurements, r²SCAN's and HSE06's highest frequency was typically 2 or 3% off, more if soft. Our DFT code gives the force constants, or VASP the forces on displaced atoms, from which our own scripts take them. The scripts impose the crystal's symmetry and the acoustic sum rule, and find the modes."}, "notes": ["VASP calculated the vibrations at Γ from displacements in vdW-DF3-opt2, for the relaxed crystal."], "values": {"lowest_optical_vibration_at_Γ_in_cm⁻¹": 507, "highest_vibration_at_Γ_without_the_longitudinal_shift_in_cm⁻¹": 507}, "structure": {"origin_choice": 2, "cell": {"a": 5.451}, "sites": [["Si", "8a", 0.125, 0.125, 0.125]], "relaxed_in": "vdW-DF3-opt2", "starting_structure": "a measured one from the Crystallography Open Database"}, "notes_on_the_results": {"notes": ["Optical vibrations at Γ in cm⁻¹: 507 (×3).", "The root mean square of all the frequencies at Γ, with the three acoustic ones as zero, is 358 cm⁻¹."]}, "run_times": {"this_calculation": ["VASP, vdW-DF3-opt2 forces in one displaced cell for Γ phonons (2 atoms, 7×7×7 k-mesh): 19 s on 16 vCPUs (AMD EPYC)."]}}